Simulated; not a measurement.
{"formula": "NaAgSr2Cl6", "space_group": "R3", "property": "refractive index and optical absorption", "method": {"name": "r²SCAN+rVV10 by independent particles, moved to HSE06's gap, without excitons, local fields, phonons or spin–orbit coupling", "program": "dft", "known_error": "In our tests on 54 crystals with direct gaps over 1.2 eV, it missed the refractive index measured below the gap by 3% on average, while Abbe numbers were about a quarter too high, and absorption near the edge was often only half the measured."}, "notes": ["The onsets rest on HSE06's gap, which is too narrow in such halides, and leave out excitons, which lower a real edge and so take back part of that error. In our tests on five, that gap lay from 1.5 eV under the measured edge of absorption to 0.3 above it.", "The remaining notes are on the crystal's structure and ground state.", "r²SCAN+rVV10 puts Cu's and Ag's filled d levels too high, so such a compound's gap is typically 1 to 2 eV too narrow, and can close."], "structure": {"cell": {"a": 7.106, "c": 18.941}, "sites": [["Na", "3a", 0, 0, 0], ["Ag", "3a", 0, 0, 0.4985], ["Sr", "3a", 0, 0, 0.2018], ["Sr", "3a", 0, 0, 0.7005], ["Cl", "9b", 0.0238, 0.709, 0.5972], ["Cl", "9b", 0.0235, 0.3143, 0.0973]], "relaxed_in": "r²SCAN+rVV10", "starting_structure": "a calculated one from the Alexandria database"}, "values": {"refractive_index_at_long_wavelengths": 1.68, "electronic_permittivity": 2.81, "refractive_index_at_589_nm": 1.7, "refractive_index_at_589_nm_by_polarisation": {"across c": 1.7, "along c": 1.69}, "birefringence_at_long_wavelengths": 0.01, "birefringence_at_589_nm": 0.011, "abbe_number": 46, "onset_of_direct_absorption_at_1_per_μm_eV": 6.09, "onset_above_band_gap_eV": 1.02, "onset_of_direct_absorption_at_10_per_μm_eV": 6.82, "direct_absorption_at_589_nm_per_μm": 0, "efficiency_of_an_ideal_solar_cell_0.5_μm_thick_by_direct_absorption_percent": 0.0}, "ground_state": {"method": "r²SCAN+rVV10", "program": "dft", "energy_above_hull_meV_per_atom": 63, "magnetic_order": "none"}, "notes_on_the_results": {"notes": ["Every transition is moved up by 1.04 eV, which makes the least direct gap 5.08 eV, as in HSE06. That is also its band gap, to within 0.02 eV.", "The transition across r²SCAN+rVV10's least direct gap, at Γ, is weak: its Kane energy 2|p|²/m is 0.07 eV, as a mean over polarisations (0.11 across c and 0.00 along c). That is summed over the 2 transitions within about 0.03 eV of the lowest. The first transition at that point whose mean Kane energy is 1 eV or more lies 1.04 eV higher.", "Direct absorption that is under 1 per μm, but can still matter in a thick piece, begins at the least direct gap of 5.08 eV.", "The polarisations' onsets lie close together: their spread, from where one reaches 1 per μm to where all do, is 0.07 eV.", "Up to 12 eV, the mean ε₂, smoothed by 0.1 eV, has a peak of 4.3 at 9.1 eV."]}, "run_times": {"this_property": ["HSE06 single point with band energies (10 atoms, 25 k-points, bands at 4 k-points): 19 s on 16 vCPUs (Intel Xeon).", "r²SCAN+rVV10 single point with independent-particle optics (10 atoms, 4×4×4 k-mesh, 105 bands, k·p interpolation between the k-points): 59 s on 4 vCPUs (Intel Xeon).", "r²SCAN+rVV10 single point with independent-particle optics (10 atoms, 4×4×4 k-mesh, 1 k-point for the optics, 35 empty bands): 56 s on 4 vCPUs (Intel Xeon).", "Together these used 13 vCPU-minutes."]}}